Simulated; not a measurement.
{"series": "Reduction of M(IV) with 5 × ammonia, at a net charge of +4, to M(III), with no proton", "what_changes": "the element M", "about": "These values are gathered from the members' own records, and the series may have further members that aren't given here. A pair of members is compared in the methods that have both. The methods disagree on it if two put it in opposite orders, each by more than any stated margin, and it's otherwise too close to tell if one is within that margin. Signs are counted likewise. A percentage is null where the mean size is within the margin. Agreement between methods doesn't show that they're right.", "quantities": [{"quantity": "standard potential against the hydrogen electrode, in V, with 12 outer waters", "methods_and_checks": ["Single points in def2-TZVPD and SMD water, with any CCSD(T) in a local approximation (DLPNO) and near its basis limit, on B3LYP-D4's structures and vibrations of the lowest forms that a learned potential proposed, at 25 °C. Any CCSD(T) has ωB97M-V's outer waters. All methods share their arrangements, which scatter by about 6 kJ/mol a solute, so small differences between members may be chance. Against 76 potentials that were measured, or follow from measured constants, ωB97M-V's values with 12 outer waters were 0.20 V off on average (34% of their mean size), with a mean error of +0.12. The other methods' average misses were: PBE0-D3(BJ) 0.19, r²SCAN-D4 0.31, CCSD(T) 0.08 (on 12). Between like-charged cases that differ only in the ion or the ligand, the 104 changes were off by 35% of their measured mean size, and 96% of the 83 of 0.2 V or more had the right sign. Within one oxidation state, the 46 changes were off by 14% of their measured mean size, and 100% of the 35 of 0.2 V or more had the right sign. The check of ωB97M-V, whose marks were 0.3 V, 50% and 85%, was passed."], "members": [{"member": "Ru", "note": "[Ru(NH₃)₅(H₂O)₂]⁴⁺ + e⁻ ⇌ [Ru(NH₃)₅(H₂O)]³⁺ + H₂O.", "ωB97M-V": 1.96, "PBE0-D3(BJ)": 2.0, "r²SCAN-D4": 1.59}, {"member": "Ir", "note": "[Ir(NH₃)₅(H₂O)]⁴⁺ + e⁻ ⇌ [Ir(NH₃)₅(H₂O)]³⁺.", "ωB97M-V": 2.34, "PBE0-D3(BJ)": 2.15, "r²SCAN-D4": 1.91}], "agreement": {"margin": 0.05, "all methods": {"on_each_member's_sign": {"agree": 2, "disagree": 0}, "on_each_pair's_order": {"agree": 1, "disagree": 0}}, "PBE0-D3(BJ) against ωB97M-V": {"on_each_member's_sign": {"agree": 2, "disagree": 0}, "on_each_pair's_order": {"agree": 1, "disagree": 0}, "mean_difference": -0.075, "mean_absolute_difference_as_percent_of_the_mean_size": 5.3, "mean_absolute_difference_in_changes_between_members_as_percent_of_their_mean_size": 60.5}, "r²SCAN-D4 against ωB97M-V": {"on_each_member's_sign": {"agree": 2, "disagree": 0}, "on_each_pair's_order": {"agree": 1, "disagree": 0}, "mean_difference": -0.4, "mean_absolute_difference_as_percent_of_the_mean_size": 18.6, "mean_absolute_difference_in_changes_between_members_as_percent_of_their_mean_size": 15.8}}}, {"quantity": "standard potential against the hydrogen electrode, in V, with no outer waters", "methods_and_checks": ["Single points in def2-TZVPD and SMD water, with any CCSD(T) in a local approximation (DLPNO) and near its basis limit, on B3LYP-D4's structures and vibrations of the lowest forms that a learned potential proposed, at 25 °C. Each species' form was chosen by ωB97M-V, allowing for outer waters, and so needn't be its lowest without them, or in another method. Against 76 potentials that were measured, or follow from measured constants, ωB97M-V's values with no outer waters were 0.47 V off on average (83% of their mean size), with a mean error of +0.43. The other methods' average misses were: PBE0-D3(BJ) 0.36, r²SCAN-D4 0.27, LC-ωPBE-D3(BJ) 0.44, CCSD(T) 0.29 (on 12). Between like-charged cases that differ only in the ion or the ligand, the 104 changes were off by 29% of their measured mean size, and 99% of the 83 of 0.2 V or more had the right sign. Within one oxidation state, the 46 changes were off by 18% of their measured mean size, and 100% of the 35 of 0.2 V or more had the right sign. The check of ωB97M-V, whose marks were 0.3 V, 50% and 85%, was missed."], "members": [{"member": "Ru", "note": "[Ru(NH₃)₅(H₂O)₂]⁴⁺ + e⁻ ⇌ [Ru(NH₃)₅(H₂O)]³⁺ + H₂O.", "ωB97M-V": 2.85, "PBE0-D3(BJ)": 2.67, "r²SCAN-D4": 2.31, "LC-ωPBE-D3(BJ)": 2.85}, {"member": "Ir", "note": "[Ir(NH₃)₅(H₂O)]⁴⁺ + e⁻ ⇌ [Ir(NH₃)₅(H₂O)]³⁺.", "ωB97M-V": 3.11, "PBE0-D3(BJ)": 2.79, "r²SCAN-D4": 2.56, "LC-ωPBE-D3(BJ)": 2.81}], "agreement": {"margin": 0.05, "all methods": {"on_each_member's_sign": {"agree": 2, "disagree": 0}, "on_each_pair's_order": {"agree": 0, "disagree": 0, "too_close_to_tell": 1}}, "PBE0-D3(BJ) against ωB97M-V": {"on_each_member's_sign": {"agree": 2, "disagree": 0}, "on_each_pair's_order": {"agree": 1, "disagree": 0}, "mean_difference": -0.25, "mean_absolute_difference_as_percent_of_the_mean_size": 8.4, "mean_absolute_difference_in_changes_between_members_as_percent_of_their_mean_size": 53.8}, "r²SCAN-D4 against ωB97M-V": {"on_each_member's_sign": {"agree": 2, "disagree": 0}, "on_each_pair's_order": {"agree": 1, "disagree": 0}, "mean_difference": -0.545, "mean_absolute_difference_as_percent_of_the_mean_size": 18.3, "mean_absolute_difference_in_changes_between_members_as_percent_of_their_mean_size": 3.8}, "LC-ωPBE-D3(BJ) against ωB97M-V": {"on_each_member's_sign": {"agree": 2, "disagree": 0}, "on_each_pair's_order": {"agree": 0, "disagree": 0, "too_close_to_tell": 1}, "mean_difference": -0.15, "mean_absolute_difference_as_percent_of_the_mean_size": 5.0, "mean_absolute_difference_in_changes_between_members_as_percent_of_their_mean_size": 115.4}}}]}